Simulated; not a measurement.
{"formula": "CaCu3Mn2Ru2O12", "space_group": "C2/m", "property": "magnetic ground state among collinear orders", "method": {"name": "r²SCAN+U (U = 1.7 eV on Mn)", "program": "dft", "known_error": "On oxides and halides with a U in our tests, it told rightly whether a magnet has a net moment or is an antiferromagnet in 158 of 184, missed measured ordered moments by 0.3 μB on average, and gave an order to 10 of 11 that really have none. Its competing phases and elements may have used any of our builds. Put on one zero, their energies agreed within 0.13 meV per atom in nine of ten, but about one magnetic run in fifty ended in another state."}, "notes": ["The moments are spins alone, and a site's is that within a sphere whose radius is about 0.4 of its atom's shortest bond. That holds only a third to three quarters of a 4d or 5d ion's spin.", "A label such as Cu1 counts that element's sites, in the structure's order.", "The polarisation is averaged over about 0.1 eV.", "r²SCAN binds monovalent Cu in oxides too weakly against divalent Cu and the metal, by about 0.1 eV for each Cu atom in our test against measurement. So it makes Cu₂O unstable against CuO and Cu, though the real one is stable."], "caution": "Some of these results are doubtful; see the notes after them.", "values": {"magnetic_order": "ferrimagnetic", "kind_of_order_is_decided_in_this_method": false, "net_moment_μB_per_formula_unit": 5.0, "magnetisation_T": 0.29, "site_moments_μB": {"Cu1": 0.41, "Cu2": 0.48, "Cu3": 0.53, "Mn": 3.31, "Ru": -1.2, "O2": -0.06, "O3": -0.07, "O4": -0.06}, "spin_polarisation_at_fermi_level_percent": 100, "whole_band_gap_of_the_insulating_spin_eV": 0.96, "list_of_orders": [{"order": "the ground state's order (spins opposed in none of the Mn–Mn pairs at 3.63 Å, none of the Ru–Ru pairs at 3.63 Å, all of the Mn–Ru pairs at 3.64 Å, all at 3.85 Å and none of the Mn–Mn pairs at 5.26 Å)", "energy_meV_per_magnetic_atom": -30}, {"order": "spins opposed in all of the Mn–Mn pairs at 3.63 Å, none of the Ru–Ru pairs at 3.63 Å, half of the Mn–Ru pairs at 3.64 Å, half at 3.85 Å and all of the Mn–Mn pairs at 5.26 Å", "energy_meV_per_magnetic_atom": -13.5}, {"order": "spins opposed in none of the Mn–Mn pairs at 3.63 Å, none of the Ru–Ru pairs at 3.63 Å, half of the Mn–Ru pairs at 3.64 Å, half at 3.85 Å and all of the Mn–Mn pairs at 5.26 Å (0.5 μB on only 2/3 of the Cu)", "energy_meV_per_magnetic_atom": -1.8}, {"order": "parallel spins on Mn and Ru with Cu2 and Cu3 opposed", "energy_meV_per_magnetic_atom": 0}]}, "structure": {"cell": {"a": 10.435, "b": 7.321, "c": 7.321, "beta": 133.94}, "sites": [["Ca", "2a", 0, 0, 0], ["Cu", "2b", 0, 0.5, 0], ["Cu", "2c", 0, 0, 0.5], ["Cu", "2d", 0, 0.5, 0.5], ["Mn", "4f", 0.25, 0.25, 0.5], ["Ru", "4e", 0.25, 0.25, 0], ["O", "4i", 0.1763, 0, 0.4833], ["O", "4i", 0.1683, 0, 0.8657], ["O", "8j", 0.0091, 0.309, 0.8349], ["O", "8j", 0.1938, 0.325, 0.6947]], "relaxed_in": "r²SCAN+U (U = 1.7 eV on Mn)", "starting_structure": "a calculated one from the Materials Project"}, "ground_state": {"method": "r²SCAN+U", "program": "dft", "energy_above_hull_meV_per_atom": 12}, "notes_on_the_results": {"notes": ["By their coarse meshes of k-points, the list's energies can be several meV off.", "Spins are parallel out to 3.19 Å, and opposed in all of the Cu3–Ru pairs at 3.21 Å and in none of the Mn–Mn pairs at 3.66 Å. That leaves out the Cu atoms with smaller moments.", "This is the lowest state found from 46 collinear starts. The list's distances and energies, per magnetic atom, are from rougher runs with fewer k-points, on the structure relaxed from parallel spins. With the two compared states relaxed and with the full k-points, this state lies 39 meV per magnetic atom below the state whose large Mn and Ru spins are parallel. The list leaves out further states, from +4.1 up. The atoms that count as magnetic here are 1/3 of the Cu, all of the Mn and all of the Ru.", "The electrons with a U may settle in several states, and this is the lowest that a search found in this cell.", "It is a half-metal, with its gap in the minority spin.", "The crystal comes out as a metal with its U, which suits insulators: a U favours moments, and an order of charges or orbitals that would open a gap can be missed.", "The ground state leaves out spin–orbit coupling, which is strong on Ru, and can change or remove the moments, and with them the order and any gap."]}}